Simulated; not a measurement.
{"formula": "KYb(BH4)4", "space_group": "C2/c", "property": "phonon spectrum", "method": {"name": "harmonic phonons by finite displacements in r²SCAN", "program": "The DFT code for the forces and phonopy 4.13 for the interpolation, with our own scripts for the force constants and sums", "known_error": "Our tests against measurement had no spectrum whose electrons changed their state."}, "notes": ["Wavevectors q are in the reciprocal axes of the conventional cell. After ≡ comes the shortest equivalent one.", "The values leave out spin–orbit coupling.", "The remaining notes are on the crystal's structure and ground state.", "r²SCAN binds trivalent Yb too weakly, by about 0.6 eV for each Yb atom beyond its usual error, and divalent YbCl₂ by 0.4, in our tests against measurement. It also puts Yb's filled 4f levels too high, which narrows the gap of a compound of divalent Yb or closes it.", "Beside the open 4f shell of trivalent Ce, Eu or Yb, the gap in r²SCAN usually opens at the 4f levels, and was 4 to 8 times too narrow in our tests on five oxides.", "With spin–orbit coupling a gap in r²SCAN is usually too narrow, so it needn't be nearer the real one than the gap without.", "r²SCAN can choose the wrong magnetic order, or give one to a crystal that really has none."], "caution": "Some of these results are doubtful; see the notes after them.", "values": {"has_imaginary_modes": null, "highest_frequency_cm-1": null, "mean_frequency_cm-1": null, "zero_point_energy_meV_per_atom": null, "vibrational_entropy_J_per_K_mol_atoms": null, "isochoric_heat_capacity_J_per_K_mol_atoms": null}, "structure": {"cell": {"a": 8.298, "b": 12.412, "c": 9.612, "beta": 90.37}, "sites": [["K", "4a", 0, 0, 0], ["Yb", "4e", 0, 0.3659, 0.25], ["B", "8f", 0.0009, 0.2575, 0.0416], ["B", "8f", 0.237, 0.4817, 0.2508], ["H", "8f", 0.0053, 0.2087, 0.9344], ["H", "8f", 0.0201, 0.3545, 0.4807], ["H", "8f", 0.1084, 0.2283, 0.3805], ["H", "8f", 0.1285, 0.2509, 0.1086], ["H", "8f", 0.1407, 0.4905, 0.8403], ["H", "8f", 0.1468, 0.0391, 0.249], ["H", "8f", 0.1662, 0.4844, 0.1378], ["H", "8f", 0.2278, 0.1137, 0.7278]], "relaxed_in": "r²SCAN", "starting_structure": "a measured one from the Crystallography Open Database"}, "ground_state": {"method": "r²SCAN", "program": "dft", "energy_above_hull_meV_per_atom": 31, "magnetic_order": "antiferromagnetic", "kind_of_order_is_decided_in_this_method": false}, "notes_on_the_results": {"notes": ["The spectrum isn't settled, since shifts of the atoms by about 0.003 Å changed the energy or the moments by more than harmonic forces allow.", "So the following numbers, which the forces give all the same, don't count as values. They may be far off, and show neither that the crystal is stable nor that it would distort. They were found by frozen waves at 6 distinct wavevectors, interpolated by phonopy from a superlattice that is at least 14 Å across. The lowest mode is 1327i cm⁻¹ at q = (1/2, 1/2, 1/2).", "At Γ the optical modes are at 911i, 454i, 184i, 37, 38, 38, 39, 44, 52, 73, 77, 82, 103, 103, 106, 139, 145, 145, 153, 160, 161, 162, 185, 188, 192, 200, 201, 207, 209, 209, 210, 216, 217, 280, 341, 376, 380, 397, 400, 405, 410, 435, 440, 451, 455, 468, 474, 477, 477, 503, 516, 516, 550, 559, 560, 613, 668, 883, 926, 1033, 1080, 1080, 1086, 1089, 1092, 1099, 1100, 1101, 1107, 1111, 1113, 1114, 1140, 1153, 1187, 1191, 1196, 1197, 1200, 1205, 1216, 1232, 1238, 1245, 1246, 1258, 1259, 1259, 1266, 1266, 1267, 1281, 1283, 1322, 1354, 1385, 1420, 2143, 2256, 2259, 2286, 2288, 2297, 2297, 2297, 2302, 2303, 2306, 2308, 2315, 2325, 2326, 2326, 2327, 2329, 2336, 2369, 2377, 2379, 2447, 2540, 2562, 2562, 2579, 2584, 2584, 2584, 2592 and 2598 cm⁻¹. That is without the field of a longitudinal wave, which raises no mode above the highest. The whole spectrum's top is 2719 cm⁻¹.", "On the zone's boundary, where a wave doubles the cell, the lowest mode at each point is 1327i cm⁻¹ at q = (1/2, 1/2, 1/2), 1219i cm⁻¹ at q = (1/2, 1/2, 0), 1203i cm⁻¹ at q = (1, 0, 0) ≡ (0, 1, 0), 1194i cm⁻¹ at q = (0, 0, 1/2) and 773i cm⁻¹ at q = (1, 0, 1/2) ≡ (0, 1, 1/2).", "With every imaginary mode, which is 12.5% of all, taken as a real one of the same size, the sums over the zone give a mean frequency of 1086 cm⁻¹, a zero-point energy of 201.9 meV per atom, and at 298 K an entropy of 11.2 and a heat capacity of 9.9 J/(K·mol of atoms). The lowest gap in the spectrum runs from 1680 to 2133 cm⁻¹.", "The remaining notes are on the crystal's structure and ground state.", "The crystal's relaxation began in space group Cmcm with 44 atoms in the primitive cell, and didn't keep that symmetry.", "The magnetic order is undecided, since the lowest states are too close to rank with confidence.", "The gap depends on the order: in r²SCAN and on the same k-points, another state, with a net moment of 1.0 μB per formula unit, has a gap that is 0.06 eV narrower."]}, "run_times": {"this_property": ["r²SCAN single point, 286 runs (spin-polarised): from 4.0 min (44 atoms, 128 k-points) to 40 min (88 atoms, 64 k-points) on 16 vCPUs, summing to 96 h.", "r²SCAN single point, 22 runs (88 atoms, 64 k-points, spin-polarised): 11 to 38 min each on 32 vCPUs, summing to 7.9 h.", "r²SCAN single point, with its SCF unconverged, 29 runs (88 atoms, 64 k-points, spin-polarised): 26 to 48 min each on 16 vCPUs (AMD EPYC), summing to 17 h.", "PBEsol+U single point, 4 runs (spin-polarised): from 63 s (88 atoms, 12 k-points) to 3.9 min (88 atoms, 45 k-points) on 16 vCPUs (AMD EPYC), summing to 7.3 min.", "PBEsol+U search for the lowest filling of the orbitals (88 atoms, 4 k-points, spin-polarised, light settings): 82 s on 16 vCPUs (AMD EPYC).", "PBEsol+U relaxation (88 atoms, 12 k-points, spin-polarised, 8 steps): 6.0 min on 16 vCPUs (AMD EPYC).", "PBEsol+U single point with band energies, 3 runs (44 atoms, 80 k-points, spin-polarised): from 67 s (bands at 30 k-points) to 1.8 min (bands at 108 k-points) on 16 vCPUs (AMD EPYC), summing to 4.2 min.", "PBEsol+U DFPT permittivity and Born charges with their ground state (44 atoms, 48 k-points, 4×4×4 k-mesh for the field's response in a reduced basis, spin-polarised): 5.0 min on 16 vCPUs (AMD EPYC).", "phonopy, phonon spectrum and thermal properties from given force constants (44 atoms): 54 s on 4 vCPUs (Intel Xeon).", "Together these used 2057 vCPU-hours."]}}